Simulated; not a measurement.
{"formula": "LaAsO4", "space_group": "I4_1/a", "property": "point defect", "of": {"defect": "Mg on La's site"}, "method": {"name": "HSE06 supercell at one k-point, with the atoms held where r²SCAN left them after a search in PBEsol, and corrected for its size", "program": "VASP 6.6.1, with our DFT code for the band gap and the permittivities, and pydefect 0.10.1 for the correction", "known_error": "Only two deep acceptors' levels were checked, which were 0.06 and 0.13 eV deeper than measured; it binds localised holes less deeply than our study in r²SCAN, by up to 2 eV in the widest gaps."}, "notes": ["Charges from +1 to −1 were calculated, in a supercell of 60 atoms whose images lie 10.1 Å apart. There, at one mean-value k-point, away from Γ, VASP relaxed twelve defect structures with PBEsol, and then, with r²SCAN, the best at each charge that the defect held. A relaxation stops, often at its first step in the second functional, once it is predicted to gain under 4 meV more in the first or 8 meV in the second, and that gain is counted. One that runs out of steps may have up to 50 meV left. The size correction (after Kumagai and Oba) uses a static permittivity of 12.6 to 15.5 by axis.", "This Mg has no valence electron left to give once the defect's charge is −1, so at +1 the further holes are on the host's atoms. Only the nearest neighbours are listed, so longer bonds may be left out.", "The remaining notes are on the crystal's structure and ground state.", "A real form can lie above another if it is made at high pressure or temperature. DFT can also misrank two forms, as r²SCAN puts rutile above anatase, and hcp Co above bcc.", "The gap in r²SCAN is typically 20 to 30% too narrow, by our tests."], "caution": "Some of these results are doubtful; see the notes after them.", "structure": {"origin_choice": 2, "cell": {"a": 5.189, "c": 11.881}, "sites": [["La", "4a", 0, 0.25, 0.125], ["As", "4b", 0, 0.25, 0.625], ["O", "16f", 0.129, 0.0061, 0.7014]], "relaxed_in": "r²SCAN", "starting_structure": "a calculated one from the Materials Project"}, "values": {"host_band_gap_eV": 6.28, "stable_charges": [1, -1], "transition_levels": [{"charges": "+1/-1", "above_valence_band_eV": 1.21, "below_conduction_band_eV": 5.07}]}, "ground_state": {"method": "r²SCAN", "program": "our DFT code", "energy_above_hull_meV_per_atom": 8, "magnetic_order": "none"}, "notes_on_the_results": {"notes": ["VASP then ran HSE06 on four of the defect's structures and on the perfect cell, with the atoms held. Those are the states that were stable in r²SCAN or might become so, and the hybrid hasn't tested any other charge. The valence-band top is the perfect cell's highest level, moved by r²SCAN's step from its k-point to the true top, and the gap of 6.3 eV is HSE06's by our DFT code.", "As the Fermi level rises through the gap, the defect's charge goes from +1 to −1. (+1/−1) lies 1.21 eV above the valence-band top and 5.07 eV below the conduction-band bottom. It takes more than one electron at once (negative U), and there the charge 0 lies 0.28 eV higher.", "Counting from the valence-band top, the study from r²SCAN's energies, in the same gap, has (+1/0) unsettled at 0.83 eV; (0/−1) at 1.42 eV. That study's energy at a charge of 0 isn't plain r²SCAN's, whose self-interaction tends to spread a carrier. The trapped hole's energy is taken from its orbital, as calculated in the same structure without that carrier.", "At a charge of −1, it has 6 O at 2.20 to 2.51 Å, where La had 8 O at 2.51 to 2.54 Å (of which 2 O are now 2.87 Å away), and lies 0.4 Å off the site. At a charge of +1, it has 6 O at 2.02 to 2.72 Å, where La had 8 O at 2.51 to 2.54 Å (of which 2 O are now 2.98 Å away), and lies 0.6 Å off the site, and one O atom has moved 1.1 Å off its site, and two O have formed a bond of 1.48 Å.", "At a charge of +1, HSE06 leaves a force of 0.9 eV/Å, net of any in the perfect cell, on an atom, so that state might gain up to some tenths of an eV by relaxing. With self-interaction taken out, the study in r²SCAN traps a hole 1.42 eV from the valence-band top, at a charge of 0. Methods can differ by half an eV or more on such a carrier, even on one structure.", "Much of the conduction-band bottom lies on La, whose 4f levels r²SCAN misplaces, so the defect's levels are less sure than usual.", "HSE06 often makes so wide a gap too narrow, by a few tenths of an eV or, in the widest, by over 2 eV, so levels may lie further from one edge or both than is given, and one just inside the true gap may be missed.", "The remaining notes are on the crystal's structure and ground state.", "The crystal lies 8 meV per atom above another structure of this formula, one from the Materials Project in space group P2_1/c."]}, "run_times": {"this_property": ["Our DFT code, r²SCAN single point (12 atoms, 75 k-points): 8 s on 4 vCPUs (Intel Xeon).", "Our DFT code, HSE06 single point with band energies (12 atoms, 32 k-points, bands at 4 k-points): 36 s on 16 vCPUs (Intel Xeon).", "Our DFT code, r²SCAN single point with band energies (12 atoms, 128 k-points, bands at 4 k-points): 7 s on 4 vCPUs (Intel Xeon).", "Our DFT code, r²SCAN DFPT Γ-point phonons, permittivity and Born charges with their ground state (12 atoms, 75 k-points, further k-points of its own for the field's response): 13 s on 16 vCPUs (AMD EPYC).", "pydefect, finite-size charge corrections, 22 runs: 2 to 3 s each on 4 vCPUs (AMD EPYC), summing to 54 s.", "Its runs, timed or not, include those on the perfect crystal, and the semilocal search for the defect's structures."]}}